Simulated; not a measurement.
{"formula": "CrMoSe4", "space_group": "P-6m2", "property": "magnetic ground state among collinear orders", "method": {"name": "r²SCAN+rVV10", "program": "dft", "known_error": "On metals of V to Ni other than oxides and halides in our tests, it told rightly whether a magnet has a net moment or is an antiferromagnet in 82 of 96, made strong magnets' net moments 14% too large on average, and gave moments to 13 of 22 that have no magnetic order. Its competing phases and elements may have used one too. Put on one zero, their energies agreed within 0.13 meV per atom in nine of ten, but about one magnetic run in fifty ended in another state."}, "notes": ["The moments are spins alone, and a site's is that within a sphere whose radius is about 0.4 of its atom's shortest bond.", "A label such as Se1 counts that element's sites, in the structure's order.", "r²SCAN+rVV10 can give a metal moments that are too large, or that the real one lacks, and can choose the wrong order."], "caution": "Some of these results are doubtful; see the notes after them.", "structure": {"cell": {"a": 3.309, "c": 13.032}, "sites": [["Cr", "1a", 0, 0, 0], ["Mo", "1b", 0, 0, 0.5], ["Se", "2h", "1/3", "2/3", 0.1202], ["Se", "2i", "2/3", "1/3", 0.373]], "relaxed_in": "r²SCAN+rVV10", "starting_structure": "a calculated one, made by putting other elements into a structure from the Materials Project or the Crystallography Open Database and relaxing it with the learned potential PET-OMat"}, "values": {"magnetic_order": "antiferromagnetic", "kind_of_order_is_decided_in_this_method": true, "net_moment_μB_per_formula_unit": 0.0, "site_moments_μB": {"Cr": [2.18, -2.18], "Se1": [0.07, -0.07]}, "list_of_orders": [{"order": "spins opposed in 2/3 of the Cr–Cr pairs at 3.35 Å, 1/3 at 5.80 Å and half at 12.81 Å", "energy_meV_per_magnetic_atom": -123}, {"order": "the ground state's order (spins opposed in 2/3 of the Cr–Cr pairs at 3.35 Å, 1/3 at 5.80 Å and none at 12.81 Å)", "energy_meV_per_magnetic_atom": -123}, {"order": "spins opposed in 2/3 of the Cr–Cr pairs at 3.35 Å, 1/3 at 5.80 Å and all at 12.81 Å", "energy_meV_per_magnetic_atom": -122}, {"order": "spins opposed in 2/3 of the Cr–Cr pairs at 3.35 Å, 2/3 at 5.80 Å and all at 12.81 Å", "energy_meV_per_magnetic_atom": -96}, {"order": "parallel spins", "energy_meV_per_magnetic_atom": 0}]}, "ground_state": {"method": "r²SCAN+rVV10", "program": "dft", "energy_above_hull_meV_per_atom": 79}, "notes_on_the_results": {"notes": ["By their coarse meshes of k-points, the list's energies can be several meV off.", "The crystal's relaxation moved far from the starting structure.", "The crystal's relaxation began in space group Amm2 with 6 atoms in the primitive cell, and ended within 0.03 Å of the higher symmetry of space group P-6m2.", "Spins are opposed in 2/3 of the Cr–Cr pairs at 3.31 Å. The spins form (1 −2 0) layers 1.7 Å apart, two up and two down.", "This is the lowest state found from 13 collinear starts. The list's distances and energies, per Cr, are from rougher runs with fewer k-points, on the structure relaxed from parallel spins. With the two compared states relaxed and with the full k-points, this state lies 139 meV per Cr below parallel spins. The order that is lowest in the list has no final run to set against this one, so the pattern of the opposed spins is in doubt. The list leaves out further states, from −96 up.", "The ground state's bands, in r²SCAN+rVV10, touch or overlap only slightly, and that functional can close a real gap."]}}